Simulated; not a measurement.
{"case": "In in place of Si at the interface of MoSi₂(110) on Si(001)", "method": "The results below are calculated by density functional theory, and not measured. Each follows the name of its functional. The learned potential PET-MAD relaxed 255 starting structures. From its lowest, undistorted sites and displacements of the best, r²SCAN in our DFT code (PAW, 500 eV, Gaussian smearing of 0.1 eV) relaxed 25 to 0.02 eV/Å on a shifted 3×2 k-mesh, and gave the listed sites' values on 6×4. The slab has a dipole correction. Its two ends are held, at the distance that PET-MAD's relaxation or else the clean cell gave, unless r²SCAN's stress across it was over 0.3 GPa and so reset that. HSE06, also in our DFT code, ran on the whole cell at r²SCAN's structures. Its value is its difference from r²SCAN on 3×2, added to r²SCAN's. Taking that on 2×1 instead moves the energies and shifts that are given by up to 0.07 eV. Band edges are the bulk crystal's in the same functional, placed in the cell by the potential at its atoms. For the lower density, only each region's lowest site, and any undistorted rival of a distorted one, were relaxed again by r²SCAN in a wider cell, with spin where they had it and values on 2×3. The meshes leave a change of under about 0.03 eV between the densities unresolved. A site has spin only where a moment is given. Nothing has spin–orbit coupling.", "check_against_measurements": "This method failed its check against measurements: r²SCAN missed 14 segregation and partition energies at silicides and germanides by 0.46 eV (root mean square), against 0.28 eV for guessing zero, though nearly all of those rest on one study each and about half weren't at equilibrium. Its shifts at the lowest site missed 22 measured changes in the effective barrier, mostly at unknown densities of dopant, by 0.26 eV, against 0.29 eV for guessing no change, and had the right sign for only 11 of the 15 that were 0.1 eV or more. No measurement tested the segregation energy from the semiconductor's interior, which site is lowest, the barriers themselves, or any value in HSE06 or at the lower density.", "numerical_checks": "In 24 cases at contacts, r²SCAN single points in VASP came within 0.08 eV of our DFT code's for one segregation energy each and any shift, and a finer k-mesh moved those by up to 0.04 eV. A longer search found no lower site for that energy but for a form of Se in Si that only a dense sheet can take. A slab thinner by a fifth moved four dopants' energies at one contact by up to 0.07 eV from the semiconductor's interior and 0.13 eV from the metal's.", "limits": "This is one ordered interface at 0 K, with one dopant atom in each cell. It has no steps, dislocations, vacancies, clusters or second phases, which can dominate a real sample, and nothing tests whether so much of the dopant would dissolve.", "interface": "Calculated figures here are r²SCAN's, unless another method is named. MoSi₂ (C11b, space group I4/mmm, with a = 3.20 and c = 7.82 Å before straining) is laid with its (110) face on Si(001), and its [1 −1 1] direction along the semiconductor's [1 1 0]. The semiconductor has r²SCAN's own lattice, and the contact is strained to fit it, by +2.3% along that direction and −1.8% across it. This orientation was picked because it fits a small cell, and needn't be the one in which a real film grows. The Si ends in a plane of 6 Si, with 2 bonds between those atoms. The next plane has 2 Si, and the one over it 10 Si and 5 Mo. At the interface, 2 Si lie off the contact's own sites, and are counted with it. The bonds from the semiconductor to the contact, up to 1.2 times the sum of the covalent radii, are 8 Si–Si of 2.41 to 2.62 Å and 6 Si–Mo of 2.50 to 2.71 Å. The slab has 29 Å of the semiconductor under 15 Å of the contact. The contact's far face is held on the strained crystal's sites, and is bare. Hydrogen closes every bond of the semiconductor's far face. The learned potential PET-MAD searched over where each crystal ends and how the two lie, with single atoms of Mo and Si added or removed, and r²SCAN relaxed 10 of its lowest structures. The lowest of those was taken. Short anneals with that potential then found no lower arrangement of the same atoms, and in r²SCAN another is only 0.15 eV higher. The search may have missed a lower structure, and kept only abrupt ones, so any mixing or further reaction of the two crystals is left out. The structure wasn't compared with a measured one.", "definitions": "The segregation energy is that of the cell with In on the lowest site found at the interface, less that with it on the lowest found in one side's interior, both in place of Si. It is negative where the dopant prefers the interface, which reaches from about 3.7 Å under the boundary to 3.2 Å over it. The boundary is the height at which Si, below, meets MoSi₂. The energies in sites count from that lowest site at the interface. Every cell is neutral and has one dopant, so in an interior too the dopants form a sheet. Its carriers can pass to the other side, 1 to 2 nm away, so that reference isn't a bulk crystal's at a set Fermi level. The shift is the doped cell's barrier for electrons less the clean cell's, from the electrostatic potential at the deep atoms of each side, so that it includes any band bending in the first 1 to 2 nm. The barrier for holes changes by as much the other way. A barrier lies between the Fermi level and a band edge of bulk Si, and is negative where the Fermi level is in that band. In was also tried in place of Mo or as an interstitial, with DFT only where the potential put that near the lowest. Sites that replace different atoms are compared at the chemical potentials that the crystals Si and MoSi₂ set.", "dopant_density_in_1e14_per_cm2": 1.12, "segregation_energy_eV": {"from the interior of Si": {"r2SCAN": -1.16, "HSE06": -1.32}, "from the interior of MoSi₂": {"r2SCAN": -1.9, "HSE06": -1.96}}, "electron_barrier_shift_eV": {"r2SCAN": -0.01, "HSE06": 0.03}, "lowest_site_at_the_interface": {"relaxed_in": "r2SCAN", "place": "the first atomic layer of Si", "sort": "in place of Si", "height_over_the_boundary_A": -0.4, "neighbours": "4 Si at 2.57 to 2.81 Å and 1 Mo at 2.84 Å", "replaces_atom": 126}, "partition_energy_eV": {"inside MoSi₂ less inside Si": {"r2SCAN": 0.74, "HSE06": 0.64}}, "barriers_eV": {"r2SCAN": {"clean": {"for electrons": 0.61, "for holes": 0.17}, "doped": {"for electrons": 0.6, "for holes": 0.18}}, "HSE06": {"clean": {"for electrons": 0.82, "for holes": 0.33}, "doped": {"for electrons": 0.85, "for holes": 0.3}}}, "at_a_lower_density_in_r2SCAN": {"dopant_density_in_1e14_per_cm2": 0.56, "segregation_energy_eV": {"from the interior of Si": -1.25, "from the interior of MoSi₂": -1.81}, "electron_barrier_shift_eV": -0.01, "neighbours_at_the_interface": "4 Si at 2.56 to 2.80 Å and 1 Mo at 2.85 Å"}, "sites": [{"relaxed_in": "r2SCAN", "place": "the interior of Si", "sort": "in place of Si", "height_over_the_boundary_A": -15.3, "neighbours": "4 Si at 2.52 to 2.57 Å", "replaces_atom": 63, "counts_as_the_interface": false, "energy_eV": {"r2SCAN": 1.16, "HSE06": 1.32}, "raises_the_upper_ends_levels_against_the_lowers_by_eV": {"r2SCAN": -0.23}}, {"relaxed_in": "r2SCAN", "place": "the seventh atomic layer of Si", "sort": "in place of Si", "height_over_the_boundary_A": -8.4, "neighbours": "4 Si at 2.52 to 2.57 Å", "replaces_atom": 108, "counts_as_the_interface": false, "energy_eV": {"r2SCAN": 1.09}, "raises_the_upper_ends_levels_against_the_lowers_by_eV": {"r2SCAN": -0.12}}, {"relaxed_in": "r2SCAN", "place": "the third atomic layer of Si", "sort": "in place of Si", "height_over_the_boundary_A": -2.9, "neighbours": "4 Si at 2.53 to 2.70 Å", "replaces_atom": 124, "counts_as_the_interface": true, "energy_eV": {"r2SCAN": 0.17, "HSE06": 0.2}, "electron_barrier_shift_eV": {"r2SCAN": -0.05, "HSE06": -0.06}}, {"relaxed_in": "r2SCAN", "place": "the first atomic layer of Si", "sort": "in place of Si", "height_over_the_boundary_A": -0.5, "neighbours": "3 Si at 2.56 to 2.78 Å and 1 Mo at 2.79 Å", "replaces_atom": 132, "counts_as_the_interface": true, "energy_eV": {"r2SCAN": 0.1, "HSE06": 0.14}, "electron_barrier_shift_eV": {"r2SCAN": -0.11, "HSE06": -0.14}}, {"relaxed_in": "r2SCAN", "place": "the first atomic layer of Si", "sort": "in place of Si", "height_over_the_boundary_A": -0.4, "neighbours": "4 Si at 2.57 to 2.81 Å and 1 Mo at 2.84 Å", "replaces_atom": 126, "counts_as_the_interface": true, "energy_eV": {"r2SCAN": 0.0, "HSE06": 0.0}, "electron_barrier_shift_eV": {"r2SCAN": -0.01, "HSE06": 0.03}}, {"relaxed_in": "r2SCAN", "place": "the first atomic layer of Si", "sort": "in place of Si", "height_over_the_boundary_A": -0.4, "neighbours": "2 Si at 2.58 to 2.59 Å and 1 Mo at 2.73 Å", "replaces_atom": 144, "counts_as_the_interface": true, "energy_eV": {"r2SCAN": 0.11}, "electron_barrier_shift_eV": {"r2SCAN": -0.04}}, {"relaxed_in": "r2SCAN", "place": "the interface", "sort": "in place of Si", "height_over_the_boundary_A": -0.4, "neighbours": "3 Si at 2.57 to 2.79 Å and 1 Mo at 2.83 Å", "replaces_atom": 191, "moved_off_that_site_A": 1.6, "counts_as_the_interface": true, "energy_eV": {"r2SCAN": 0.13}, "electron_barrier_shift_eV": {"r2SCAN": -0.09}}, {"relaxed_in": "r2SCAN", "place": "the interior of MoSi₂", "sort": "in place of Si", "height_over_the_boundary_A": 8.8, "neighbours": "5 Si at 2.60 to 2.71 Å and 5 Mo at 2.67 to 2.74 Å", "replaces_atom": 192, "counts_as_the_interface": false, "energy_eV": {"r2SCAN": 1.9, "HSE06": 1.96}}], "change_in_an_electrons_potential_energy": {"about": "In r²SCAN, with the dopant on that lowest site: the median over the other atoms in slices of 4 Å, against the deep atoms of Si.", "height_over_the_boundary_A": [-29, -26, -22, -18, -14, -10, -6, -2, 2, 5, 10, 14], "eV": [0.0, 0.0, 0.0, 0.0, 0.0, 0.0, 0.0, 0.03, 0.03, 0.02, 0.01, 0.01]}, "structures": {"about": "Cartesian positions in Å, both relaxed in r²SCAN. The doped one has the lowest site at the interface, and began from PET-MAD's relaxed structure. Atoms count from 1.", "cell": [[-7.6993, 0.0, 0.0], [-3.8496, -11.5489, 0.0], [0.0, 0.0, 58.7172]], "boundary_z": 36.64, "held_atoms": [1, 2, 9, 10, 17, 18, 25, 26, 33, 34, 41, 42, 49, 50, 51, 52, 53, 54, 55, 56, 57, 58, 59, 60, 198, 199, 200, 201, 202, 203, 210, 211, 212, 213, 214, 215, 222, 223, 224, 225, 226, 227, 234, 235, 236, 237, 238, 239, 246, 247, 248, 249, 250, 251], "clean": ["Si -3.856 -9.312 7.873", "Si -5.780 -1.961 9.158", "Si -5.780 -0.032 10.518", "Si -3.855 -3.843 11.878", "Si -3.855 -1.918 13.239", "Si -1.930 -5.771 14.599", "Si -1.930 -3.846 15.961", "Si -7.704 -7.695 17.320", "Si -3.856 -5.462 7.873", "Si -9.630 -9.660 9.159", "Si -9.630 -7.731 10.518", "Si -7.705 -11.543 11.878", "Si -7.705 -9.618 13.238", "Si -1.930 -1.921 14.600", "Si -5.779 -11.545 15.961", "Si -7.704 -3.846 17.322", "Si -7.705 -9.312 7.873", "Si -1.931 -1.961 9.158", "Si -1.931 -0.032 10.518", "Si -7.705 -3.843 11.878", "Si -7.705 -1.918 13.239", "Si -5.780 -5.771 14.599", "Si -5.780 -3.846 15.961", "Si -3.855 -7.696 17.321", "Si -7.705 -5.462 7.873", "Si -5.781 -9.660 9.159", "Si -5.780 -7.731 10.518", "Si -3.855 -11.543 11.878", "Si -3.855 -9.618 13.238", "Si -5.780 -1.921 14.600", "Si -9.629 -11.545 15.961", "Si -3.855 -3.846 17.322", "Si -7.705 -1.613 7.873", "Si -5.780 -5.810 9.159", "Si -5.780 -3.881 10.518", "Si -3.855 -7.693 11.878", "Si -3.855 -5.768 13.238", "Si -9.629 -9.621 14.599", "Si -9.630 -7.696 15.960", "Si -7.704 -11.544 17.322", "Si -3.856 -1.613 7.873", "Si -9.630 -5.810 9.159", "Si -1.930 -3.881 10.518", "Si -7.705 -7.693 11.878", "Si -7.705 -5.768 13.238", "Si -5.780 -9.621 14.599", "Si -5.780 -7.696 15.959", "Si -3.854 -11.544 17.322", "H -3.856 -7.839 7.670", "H -3.856 -9.879 6.500", "H -3.855 -6.029 6.500", "H -3.856 -3.989 7.670", "H -7.705 -7.839 7.670", "H -7.705 -9.879 6.500", "H -7.705 -3.989 7.671", "H -7.705 -6.029 6.500", "H -7.705 -0.140 7.669", "H -7.705 -2.180 6.500", "H -3.856 -0.140 7.670", "H -3.856 -2.179 6.500", "Si -7.704 -5.772 18.683", "Si -5.779 -9.619 20.045", "Si -5.778 -7.695 21.409", "Si -3.854 -11.541 22.764", "Si -3.854 -9.621 24.134", "Si -5.785 -1.925 25.479", "Si -5.780 -0.010 26.845", "Si -3.849 -3.821 28.200", "Si -7.704 -1.921 18.682", "Si -5.779 -5.772 20.044", "Si -5.779 -3.847 21.402", "Si -3.854 -7.694 22.774", "Si -3.852 -5.767 24.134", "Si -9.625 -9.623 25.494", "Si -9.617 -7.693 26.849", "Si -3.863 -0.011 28.216", "Si -3.855 -5.772 18.683", "Si -9.629 -9.618 20.045", "Si -9.629 -7.695 21.410", "Si -7.705 -11.545 22.766", "Si -7.702 -9.623 24.131", "Si -1.932 -1.921 25.478", "Si -1.936 -0.008 26.852", "Si -7.713 -3.837 28.231", "Si -3.854 -1.920 18.682", "Si -1.930 -5.773 20.044", "Si -1.930 -3.847 21.402", "Si -7.702 -7.695 22.771", "Si -7.700 -5.766 24.128", "Si -5.780 -9.624 25.497", "Si -5.778 -7.690 26.848", "Si -0.005 -0.020 28.202", "Si -7.704 -9.618 18.683", "Si -1.929 -1.920 20.044", "Si -5.780 -11.544 21.404", "Si -7.704 -3.845 22.762", "Si -7.707 -1.919 24.118", "Si -5.779 -5.762 25.495", "Si -5.787 -3.834 26.859", "Si -3.848 -7.688 28.197", "Si -3.854 -9.619 18.683", "Si -5.779 -1.920 20.044", "Si -9.629 -11.543 21.404", "Si -3.854 -3.849 22.763", "Si -3.858 -1.925 24.121", "Si -1.922 -5.766 25.491", "Si -1.924 -3.835 26.847", "Si -7.695 -7.692 28.221", "Si -3.836 -1.923 29.603", "Si -1.973 -5.756 30.933", "Si -1.922 -3.853 32.334", "Si -7.795 -7.653 33.459", "Si -7.775 -5.882 34.981", "Si -6.288 -8.710 36.560", "Si -7.705 -9.632 29.564", "Si -1.915 -1.905 30.991", "Si -5.693 -11.505 32.349", "Si -7.692 -3.898 33.704", "Si -7.542 -2.010 35.078", "Si -5.976 -6.318 36.410", "Si -7.694 -1.919 29.611", "Si -5.763 -5.743 30.910", "Si -5.752 -3.871 32.350", "Si -4.010 -7.735 33.654", "Si -3.949 -5.806 35.091", "Si -9.625 -8.876 36.279", "Si -3.852 -9.633 29.526", "Si -5.756 -1.939 30.973", "Si -9.564 -11.528 32.285", "Si -3.821 -3.825 33.734", "Si -3.722 -1.792 35.027", "Si -9.705 -6.485 36.242", "Si -3.859 -5.746 29.537", "Si -9.650 -9.627 30.901", "Si -9.777 -7.708 32.252", "Si -7.647 -11.451 33.667", "Si -7.757 -9.443 34.928", "Si -1.781 -1.751 36.389", "Si -7.719 -5.766 29.590", "Si -5.757 -9.648 30.892", "Si -5.836 -7.704 32.189", "Si -7.574 -0.044 33.706", "Si -3.810 -9.670 35.106", "Si -5.587 -1.819 36.459", "Si -7.582 -3.050 38.649", "Mo -10.034 -7.574 38.612", "Si -8.727 -5.231 38.451", "Si -1.766 -1.847 40.937", "Mo -4.283 -6.435 40.936", "Si -3.026 -4.115 40.914", "Si -3.675 -0.670 43.191", "Mo -6.232 -5.285 43.190", "Si -4.949 -2.950 43.187", "Si -3.536 -5.362 38.739", "Mo -6.191 -9.890 38.767", "Si -4.864 -7.569 38.569", "Si -5.599 -4.145 40.949", "Mo -8.162 -8.740 40.895", "Si -6.857 -6.423 40.871", "Si -7.522 -2.990 43.167", "Mo -10.075 -7.588 43.182", "Si -8.795 -5.267 43.167", "Si -3.630 -9.902 38.716", "Mo -2.417 -2.957 38.682", "Si -1.130 -0.745 38.779", "Si -5.584 -8.735 40.898", "Mo -4.311 -1.810 40.958", "Si -6.887 -11.038 40.931", "Si -7.519 -7.608 43.149", "Mo -6.235 -0.658 43.192", "Si -8.792 -9.876 43.158", "Si -7.470 -7.570 38.577", "Mo -6.272 -0.667 38.702", "Si -8.763 -9.938 38.477", "Si -9.408 -6.447 40.850", "Mo -4.311 -11.044 40.942", "Si -3.007 -8.715 40.914", "Si -3.665 -5.300 43.170", "Mo -6.231 -9.895 43.188", "Si -4.942 -7.570 43.176", "Si -3.705 -0.643 38.687", "Mo -6.192 -5.267 38.728", "Si -5.084 -2.856 38.810", "Si -9.449 -11.054 40.876", "Mo -8.165 -4.115 40.942", "Si -6.892 -1.793 40.904", "Si -3.665 -9.913 43.171", "Mo -2.387 -2.968 43.197", "Si -1.095 -0.643 43.184", "Si -4.937 -10.931 36.826", "Si -4.473 -4.067 36.985", "Si -9.444 -11.068 45.432", "Mo -8.157 -4.126 45.445", "Si -6.870 -1.796 45.433", "Si -3.668 -9.914 47.696", "Mo -2.382 -2.969 47.702", "Si -1.094 -0.642 47.696", "Si -5.594 -8.762 49.956", "Mo -4.307 -1.814 49.956", "Si -6.870 -11.035 49.956", "Si -7.518 -7.607 52.217", "Mo -6.231 -0.659 52.217", "Si -8.794 -9.880 52.217", "Si -1.745 -1.833 45.438", "Mo -4.306 -6.435 45.447", "Si -3.021 -4.109 45.437", "Si -3.670 -0.676 47.697", "Mo -6.232 -5.280 47.701", "Si -4.945 -2.953 47.697", "Si -9.443 -11.072 49.956", "Mo -8.156 -4.124 49.956", "Si -6.870 -1.796 49.956", "Si -3.668 -9.917 52.217", "Mo -2.382 -2.969 52.217", "Si -1.095 -0.641 52.217", "Si -9.442 -6.452 45.432", "Mo -4.308 -11.051 45.446", "Si -3.017 -8.724 45.429", "Si -3.669 -5.297 47.697", "Mo -6.232 -9.898 47.702", "Si -4.944 -7.572 47.696", "Si -5.594 -4.143 49.956", "Mo -8.156 -8.744 49.956", "Si -6.870 -6.415 49.956", "Si -7.518 -2.988 52.217", "Mo -10.081 -7.589 52.217", "Si -8.794 -5.261 52.217", "Si -5.596 -4.145 45.436", "Mo -8.155 -8.744 45.442", "Si -6.871 -6.419 45.432", "Si -7.519 -2.987 47.696", "Mo -10.081 -7.589 47.701", "Si -8.794 -5.263 47.695", "Si -1.744 -1.833 49.956", "Mo -4.307 -6.434 49.956", "Si -3.020 -4.106 49.956", "Si -3.668 -0.678 52.217", "Mo -6.231 -5.279 52.217", "Si -4.944 -2.951 52.217", "Si -5.593 -8.759 45.435", "Mo -4.308 -1.815 45.451", "Si -6.869 -11.033 45.438", "Si -7.519 -7.606 47.695", "Mo -6.232 -0.659 47.701", "Si -8.794 -9.881 47.695", "Si -9.443 -6.452 49.956", "Mo -4.307 -11.053 49.956", "Si -3.020 -8.725 49.956", "Si -3.668 -5.297 52.217", "Mo -6.231 -9.899 52.217", "Si -4.944 -7.570 52.217"], "doped": ["Si -3.856 -9.312 7.768", "Si -5.780 -1.961 9.053", "Si -5.779 -0.034 10.412", "Si -3.854 -3.852 11.773", "Si -3.853 -1.929 13.133", "Si -1.928 -5.787 14.494", "Si -1.927 -3.864 15.856", "Si -7.701 -7.719 17.215", "Si -3.856 -5.462 7.768", "Si -9.630 -9.660 9.053", "Si -9.629 -7.732 10.412", "Si -7.704 -11.552 11.773", "Si -7.703 -9.628 13.133", "Si -1.928 -1.937 14.495", "Si -5.777 -11.563 15.855", "Si -7.701 -3.870 17.218", "Si -7.705 -9.312 7.767", "Si -1.931 -1.961 9.053", "Si -1.930 -0.034 10.412", "Si -7.704 -3.852 11.773", "Si -7.703 -1.929 13.133", "Si -5.778 -5.787 14.494", "Si -5.777 -3.864 15.856", "Si -3.852 -7.719 17.216", "Si -7.705 -5.462 7.768", "Si -5.781 -9.660 9.053", "Si -5.779 -7.732 10.412", "Si -3.854 -11.552 11.772", "Si -3.853 -9.629 13.132", "Si -5.778 -1.937 14.495", "Si -9.626 -11.563 15.855", "Si -3.852 -3.869 17.218", "Si -7.705 -1.613 7.767", "Si -5.780 -5.810 9.053", "Si -5.779 -3.883 10.413", "Si -3.854 -7.702 11.772", "Si -3.853 -5.779 13.133", "Si -9.627 -9.637 14.494", "Si -9.627 -7.714 15.854", "Si -7.701 -11.568 17.216", "Si -3.856 -1.613 7.767", "Si -9.630 -5.810 9.053", "Si -1.930 -3.883 10.413", "Si -7.704 -7.702 11.773", "Si -7.703 -5.779 13.133", "Si -5.778 -9.637 14.494", "Si -5.777 -7.714 15.854", "Si -3.852 -11.568 17.217", "H -3.856 -7.839 7.565", "H -3.856 -9.879 6.395", "H -3.855 -6.029 6.395", "H -3.856 -3.989 7.565", "H -7.705 -7.839 7.564", "H -7.705 -9.879 6.395", "H -7.705 -3.989 7.565", "H -7.705 -6.029 6.395", "H -7.705 -0.140 7.564", "H -7.705 -2.180 6.394", "H -3.856 -0.140 7.565", "H -3.856 -2.179 6.394", "Si -7.700 -5.798 18.577", "Si -5.776 -9.650 19.939", "Si -5.774 -7.728 21.304", "Si -3.849 -11.578 22.661", "Si -3.849 -9.660 24.032", "Si -5.775 -1.970 25.372", "Si -5.769 -0.057 26.741", "Si -3.854 -3.877 28.091", "Si -7.700 -1.946 18.578", "Si -5.775 -5.803 19.939", "Si -5.774 -3.879 21.297", "Si -3.849 -7.735 22.667", "Si -3.847 -5.810 24.025", "Si -9.619 -9.667 25.392", "Si -9.611 -7.737 26.747", "Si -3.854 -0.063 28.117", "Si -3.851 -5.797 18.577", "Si -9.625 -9.650 19.939", "Si -9.625 -7.730 21.303", "Si -7.699 -11.583 22.662", "Si -7.697 -9.662 24.028", "Si -1.924 -1.966 25.374", "Si -1.930 -0.056 26.749", "Si -7.698 -3.898 28.113", "Si -3.851 -1.945 18.578", "Si -1.926 -5.804 19.939", "Si -1.925 -3.880 21.297", "Si -7.699 -7.735 22.665", "Si -7.699 -5.808 24.021", "Si -5.775 -9.668 25.396", "Si -5.773 -7.737 26.751", "Si 0.004 -0.077 28.095", "Si -7.700 -9.644 18.577", "Si -1.925 -1.951 19.939", "Si -5.775 -11.576 21.300", "Si -7.699 -3.884 22.657", "Si -7.700 -1.958 24.014", "Si -5.775 -5.816 25.383", "Si -5.781 -3.891 26.739", "Si -3.839 -7.736 28.098", "Si -3.851 -9.645 18.578", "Si -5.775 -1.951 19.939", "Si -9.624 -11.575 21.300", "Si -3.849 -3.888 22.657", "Si -3.849 -1.966 24.015", "Si -1.920 -5.811 25.387", "Si -1.921 -3.882 26.744", "Si -7.692 -7.741 28.124", "Si -3.863 -1.984 29.495", "Si -1.949 -5.797 30.839", "Si -1.911 -3.909 32.263", "Si -7.716 -7.752 33.352", "Si -7.715 -5.996 34.873", "Si -6.123 -8.917 36.341", "Si -7.697 -9.683 29.467", "Si -1.925 -2.013 30.841", "Si -5.737 -11.625 32.159", "Si -7.670 -3.970 33.633", "Si -7.550 -2.069 35.015", "Si -5.908 -6.412 36.325", "Si -7.693 -1.987 29.490", "Si -5.740 -5.787 30.816", "Si -5.742 -3.915 32.267", "Si -3.912 -7.695 33.548", "Si -3.901 -5.806 35.060", "In -9.742 -8.970 36.178", "Si -3.838 -9.690 29.417", "Si -5.782 -1.986 30.885", "Si -9.630 -11.575 32.218", "Si -3.817 -3.857 33.668", "Si -3.705 -1.829 34.978", "Si -9.612 -6.218 36.276", "Si -3.840 -5.795 29.442", "Si -9.644 -9.690 30.804", "Si -9.703 -7.759 32.137", "Si -7.651 -11.570 33.514", "Si -7.700 -9.594 34.750", "Si -1.762 -1.815 36.367", "Si -7.700 -5.813 29.492", "Si -5.738 -9.706 30.783", "Si -5.760 -7.759 32.087", "Si -7.706 -0.121 33.596", "Si -4.240 -9.700 34.893", "Si -5.586 -1.832 36.409", "Si -7.592 -3.041 38.653", "Mo -10.037 -7.577 38.635", "Si -8.747 -5.171 38.227", "Si -1.775 -1.845 40.953", "Mo -4.290 -6.425 40.932", "Si -3.029 -4.103 40.909", "Si -3.679 -0.663 43.186", "Mo -6.232 -5.281 43.190", "Si -4.954 -2.941 43.178", "Si -3.523 -5.342 38.751", "Mo -6.147 -9.874 38.722", "Si -4.894 -7.547 38.569", "Si -5.608 -4.139 40.922", "Mo -8.155 -8.741 40.906", "Si -6.865 -6.397 40.874", "Si -7.525 -2.983 43.157", "Mo -10.075 -7.579 43.183", "Si -8.797 -5.259 43.167", "Si -3.585 -9.848 38.748", "Mo -2.423 -2.931 38.703", "Si -1.157 -0.759 38.830", "Si -5.580 -8.728 40.885", "Mo -4.322 -1.789 40.945", "Si -6.876 -11.031 40.913", "Si -7.517 -7.595 43.159", "Mo -6.238 -0.650 43.196", "Si -8.793 -9.871 43.167", "Si -7.481 -7.577 38.661", "Mo -6.286 -0.649 38.677", "Si -8.699 -9.907 38.618", "Si -9.414 -6.425 40.832", "Mo -4.307 -11.031 40.946", "Si -3.006 -8.698 40.931", "Si -3.668 -5.292 43.164", "Mo -6.233 -9.887 43.187", "Si -4.944 -7.563 43.175", "Si -3.710 -0.635 38.650", "Mo -6.211 -5.279 38.692", "Si -5.095 -2.846 38.788", "Si -9.448 -11.051 40.884", "Mo -8.163 -4.095 40.957", "Si -6.898 -1.783 40.898", "Si -3.668 -9.905 43.177", "Mo -2.396 -2.959 43.197", "Si -1.098 -0.633 43.184", "Si -4.625 -11.059 36.908", "Si -4.475 -4.075 36.982", "Si -9.447 -11.065 45.433", "Mo -8.160 -4.119 45.445", "Si -6.873 -1.792 45.431", "Si -3.670 -9.911 47.696", "Mo -2.383 -2.967 47.703", "Si -1.096 -0.639 47.696", "Si -5.594 -8.762 49.956", "Mo -4.307 -1.814 49.956", "Si -6.870 -11.035 49.956", "Si -7.518 -7.607 52.217", "Mo -6.231 -0.659 52.217", "Si -8.794 -9.880 52.217", "Si -1.748 -1.828 45.438", "Mo -4.308 -6.430 45.448", "Si -3.024 -4.104 45.436", "Si -3.671 -0.673 47.696", "Mo -6.233 -5.277 47.702", "Si -4.947 -2.950 47.696", "Si -9.443 -11.072 49.956", "Mo -8.156 -4.124 49.956", "Si -6.870 -1.796 49.956", "Si -3.668 -9.917 52.217", "Mo -2.382 -2.969 52.217", "Si -1.095 -0.641 52.217", "Si -9.444 -6.446 45.434", "Mo -4.310 -11.046 45.448", "Si -3.019 -8.717 45.429", "Si -3.670 -5.294 47.697", "Mo -6.232 -9.895 47.702", "Si -4.945 -7.569 47.695", "Si -5.594 -4.143 49.956", "Mo -8.156 -8.744 49.956", "Si -6.870 -6.415 49.956", "Si -7.518 -2.988 52.217", "Mo -10.081 -7.589 52.217", "Si -8.794 -5.260 52.217", "Si -5.598 -4.139 45.434", "Mo -8.158 -8.738 45.445", "Si -6.872 -6.412 45.431", "Si -7.520 -2.983 47.695", "Mo -10.082 -7.585 47.702", "Si -8.795 -5.259 47.694", "Si -1.744 -1.833 49.956", "Mo -4.307 -6.434 49.956", "Si -3.020 -4.106 49.956", "Si -3.668 -0.678 52.217", "Mo -6.231 -5.279 52.217", "Si -4.944 -2.951 52.217", "Si -5.595 -8.754 45.434", "Mo -4.310 -1.810 45.451", "Si -6.871 -11.028 45.435", "Si -7.520 -7.603 47.695", "Mo -6.233 -0.656 47.702", "Si -8.795 -9.878 47.694", "Si -9.443 -6.452 49.956", "Mo -4.307 -11.053 49.956", "Si -3.020 -8.725 49.956", "Si -3.668 -5.297 52.217", "Mo -6.231 -9.898 52.217", "Si -4.944 -7.570 52.217"]}, "run_times": ["r²SCAN relaxation in our DFT code, 33 runs (251 to 252 atoms): 309 to 722 s each on 16 vCPUs (AMD EPYC).", "search of the dopant's sites with the learned potential PET-MAD (251 atoms): 1,540 s on 16 vCPUs (AMD EPYC).", "r²SCAN single point in our DFT code, 14 runs (2 to 251 atoms): 3 to 336 s each on 16 vCPUs (AMD EPYC, Intel Xeon).", "r²SCAN single point in our DFT code, 15 runs (251 to 502 atoms): 242 to 525 s each on 32 vCPUs (AMD EPYC).", "run in our DFT code that needed a larger machine, 2 runs (251 atoms): 413 to 473 s each on 16 vCPUs (AMD EPYC).", "r²SCAN relaxation in our DFT code, 6 runs (251 to 502 atoms): 261 to 1,154 s each on 32 vCPUs (AMD EPYC).", "run in our DFT code that needed a larger machine (251 atoms): 717 s on 60 vCPUs (Intel Xeon).", "r²SCAN single point in our DFT code, 2 runs (251 atoms): 646 to 950 s each on 60 vCPUs (Intel Xeon).", "HSE06 single point in our DFT code, 12 runs (251 atoms): 118 to 621 s each on 32 vCPUs (AMD EPYC).", "r²SCAN band edges of a bulk crystal in our DFT code, 2 runs (2 atoms): 5 s each on 16 vCPUs (AMD EPYC).", "HSE06 band edges of a bulk crystal in our DFT code (2 atoms): 7 s on 16 vCPUs (AMD EPYC)."]}